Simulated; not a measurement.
{"formula": "BaPu2Cl8", "space_group": "P-1", "property": "relaxed structure and formation energy", "method": {"name": "r²SCAN+rVV10", "program": "dft", "known_error": "On compounds of Pa to Cm in our tests, with or without rVV10, it missed over 50 measured formation enthalpies by 0.07 to 0.08 eV per atom and 147 volumes by 2.2% on average."}, "notes": ["A learned potential took the relaxation's first steps, and DFT finished it. No distortion of lower symmetry was looked for, except any that an order of spins or orbitals brings, so the crystal may be unstable against one.", "The values with spin–orbit coupling rest on a further run, with no atom moved and the spins started along c. All the others leave it out. With Pa to Cm we haven't tested the coupling's effect on the formation energy against measurement, and it can differ much between functionals and between programs.", "The hull is built from a list of measured and predicted phases of these elements, in the same method. Most of those were relaxed by a learned potential and then loosely by DFT, which in a few left the potential's cell as it was.", "In our tests the cohesive energies of Th to Cm missed by up to 1 eV per atom.", "The density takes Pu's mass number as 244.", "A label such as Cl1 counts that element's sites, in the structure's order.", "The formation energy is relative to bcc Ba, distorted δ-Pu (not its usual form, antiferromagnetic in r²SCAN+rVV10, unlike the real metal) and Cl₂ molecules.", "Our list of phases has no other structure of this formula, so none was compared.", "A partly filled 5f shell has several states in r²SCAN, and a calculation can end in one that is up to 0.1 eV per atom above the lowest, with another gap and another ranking of the magnetic orders. An order of the 5f electrons can distort a crystal far more here than it really does: in our tests it strained a cubic one by 3.5%.", "The moments on plutonium are the spins alone, without the orbital moment, which opposes the spin and is usually as large or larger. The real moments on plutonium, and their order, may be quite different, or they may vanish. With five 5f electrons plutonium's real moment is about 1 μB at most, and with six it is zero, so a larger spin here doesn't mean a larger real moment.", "Plutonium has no stable isotope, so this crystal is radioactive.", "With spin–orbit coupling a gap in r²SCAN+rVV10 is usually too narrow, so it needn't be nearer the real one than the gap without.", "r²SCAN+rVV10 can choose the wrong magnetic order, or give one to a crystal that really has none."], "caution": "Some of these results are doubtful; see the notes after them.", "structure": {"cell": {"a": 5.396, "b": 7.324, "c": 7.84, "alpha": 111.53, "beta": 95.41, "gamma": 97.85}, "sites": [["Ba", "1a", 0, 0, 0], ["Pu", "2i", 0.4989, 0.3227, 0.681], ["Cl", "2i", 0.007, 0.7238, 0.2277], ["Cl", "2i", 0.2063, 0.3722, 0.3903], ["Cl", "2i", 0.3685, 0.9305, 0.6536], ["Cl", "2i", 0.4495, 0.6988, 0.9516]], "relaxed_in": "r²SCAN+rVV10", "before_relaxation": {"source": "a calculated one from the Alexandria database", "space_group": "C2/m", "cell": {"a": 8.655, "b": 12.709, "c": 5.426, "beta": 101.93}, "sites": [["Ba", "2a", 0, 0, 0], ["Pu", "4h", 0, 0.321, 0.5], ["Cl", "4g", 0, 0.2516, 0], ["Cl", "4i", 0.3842, 0, 0.2091], ["Cl", "8j", 0.1903, 0.1347, 0.5811]]}}, "values": {"formation_energy_eV_per_atom": -2.643, "energy_above_hull_meV_per_atom": 12, "cohesive_energy_eV_per_atom": 4.47, "band_gap_eV": 0.82, "gap_is_direct": false, "least_direct_gap_eV": 0.86, "density_g_per_cm3": 5.35, "volume_Å3_per_atom": 25.63, "magnetic_order": "ferromagnetic", "kind_of_order_is_decided_in_this_method": false, "net_moment_μB_per_formula_unit": 10.0, "formation_energy_with_spin_orbit_eV_per_atom": -2.624, "band_gap_with_spin_orbit_eV": 0.66, "dimensions_of_bonding": 3, "is_polar": false, "nearest_neighbours_Å": {"Pu–Cl": 2.79, "Ba–Cl": 3.15}, "neighbours": {"Ba": "10 Cl at 3.15 to 3.45 Å [2 more Cl at 4.00 Å]", "Pu": "8 Cl at 2.79 to 2.93 Å", "Cl1": "2 Pu at 2.79 and 2.89 Å and 1 Ba at 3.15 Å", "Cl2": "2 Pu at 2.81 and 2.82 Å (106° apart) and 1 Ba at 3.23 Å", "Cl3": "2 Pu at 2.79 and 2.82 Å (108° apart) and 1 Ba at 3.44 Å", "Cl4": "2 Pu at 2.86 and 2.93 Å (109° apart) and 2 Ba at 3.35 and 3.45 Å"}, "lowest_mixture_of_other_formulas": [{"formula": "PuCl3", "space_group": "P6_3/m", "share_of_atoms": 0.727, "formation_energy_eV_per_atom": -2.514, "structure_is_from": "the Materials Project"}, {"formula": "BaCl2", "space_group": "Pnma", "share_of_atoms": 0.273, "formation_energy_eV_per_atom": -3.03, "structure_is_from": "the Materials Project"}], "energy_above_that_mixture_meV_per_atom": 12}, "notes_on_the_results": {"notes": ["Another state ties with parallel spins, which are shown by convention.", "The crystal's relaxation began in space group C2/m with 11 atoms in the primitive cell, and didn't keep that symmetry.", "Through its 10 Cl, Ba shares faces with 2 Pu, edges with 2 Ba and 4 Pu, and corners with 6 Pu. Through its 8 Cl, Pu shares a face with 1 Ba, edges with 2 Ba and 3 Pu, and corners with 3 Ba and 2 Pu.", "The magnetic order is undecided, since the lowest states are too close to rank with confidence.", "The gap depends on the order: in r²SCAN+rVV10 and on the same k-points, another state, with opposed spins and no net moment, has a gap that is 0.06 eV wider.", "The band gap is indirect, from a point near k = (0.42, 0.22, −0.52) to the zone-boundary point k = (0, 0.5, 0). Both edges of the gap belong to the majority spin. The least direct gap within one spin lies at the zone-boundary point k = (0.5, −0.5, 0.5). r²SCAN puts the filled 5f levels of plutonium too high and the empty ones too low, so the real gap may be much wider than r²SCAN's, as it was by 1.5 to 2 eV in our tests of three dioxides. Here k is in the reciprocal axes of the conventional cell."]}, "run_times": {"relaxation_and_ground_state": ["The learned potential PET-OMat, first guess at the structure, which DFT may not use (11 atoms): 16 s on 4 vCPUs (Intel Xeon).", "r²SCAN+rVV10 single point, 7 runs (11 atoms, spin-polarised): from 1.7 min (48 k-points, light settings) to 3.7 min (40 k-points, light settings) on 4 vCPUs (Intel Xeon), summing to 17 min.", "r²SCAN+rVV10 single point, 18 runs (spin-polarised): from 28 s (22 atoms, 24 k-points, light settings) to 8.3 min (22 atoms, 80 k-points) on 16 vCPUs (Intel Xeon), summing to 32 min.", "r²SCAN+rVV10 relaxation, 4 runs (spin-polarised): from 4.0 min (11 atoms, 80 k-points, 6 steps) to 33 min (22 atoms, 36 k-points, 17 steps) on 16 vCPUs (Intel Xeon), summing to 66 min.", "r²SCAN+rVV10 single point with band energies, 3 runs (11 atoms, spin-polarised): from 58 s (45 k-points, bands at 17 k-points) to 2.8 min (140 k-points, bands at 45 k-points) on 16 vCPUs (Intel Xeon), summing to 6.3 min.", "r²SCAN+rVV10+SOC single point with band energies, 2 runs (11 atoms, 45 k-points): 17 min (bands at 17 k-points) and 27 min (with a search for the band edges over many further k-points) on 16 vCPUs (Intel Xeon).", "Together these used 41 vCPU-hours."]}}